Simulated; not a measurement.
{"material": "amorphous SiO₂/largely crystalline HfO₂ with an oxide layer of Po, at 3.6×10¹⁴ cations/cm²", "family": "thinner and thicker dipole layers between amorphous silica and largely crystalline hafnia", "design": {"dopant": "Po", "codopant": null, "share": 50, "cations": 4}, "added_cations_1e14_per_cm2": {"Po": 3.63}, "method": "Learned potentials made this structure. NEP89 quenched the two films, and PET-MAD relaxed them, and then, with every mass set to 25 u, melted the middle of the stack at 5000 K, held it at 3200 K for 4.5 ps, cooled it to 1400 K in 9 ps and then to 100 K, and relaxed it. r²SCAN at 500 eV (PAW, Γ point, dipole correction) then relaxed it for up to 12 steps, towards 0.12 eV/Å. Atoms tagged 0 stayed where the potentials put them, and those tagged 2 moved as one body. The undoped stacks' and crystalline oxides' values were calculated beforehand in the DFT code, with the same PAW files. A threshold shift is the vacuum step of a blank, which is the same stack with a layer of HfO₂, less this stack's. The blank's layer has as many cations as this one. What HSE06 adds to the blank is taken from a blank with eight. No cell was tested for whether bonds still join the silica to the hafnia.", "check_against_measurements": "At this dose the method failed its check. With La, Al and Y, mean shifts from the blank were 0.165 V off, where predicting no shift gives 0.166, though the three came out in the measured order. From the stack with no layer, which wasn't the check's zero, they were 0.05 V off. The measured values were interpolated or scaled from other doses, and the other elements and quantities are unchecked at this one. No measured shift was compared for Po.", "limits": "There is no silicon channel, gate metal or fixed charge, and the layer was put at the interface by hand. The potentials have no explicit long-range electrostatics. PET-MAD's energies favour large dipoles more than r²SCAN's do, so it probably exaggerates differences between layers. The slab's free faces can set its gap. The melt's height is fixed by an assumed volume for each oxide, which the added thickness mostly repeats.", "note": "This is one small glass. Its step scatters from glass to glass by 0.6 to 1.2 V, depending on the layer, so only the mean of many is a prediction. A state's shares are as the DFT code divides it among the atoms, and another division would give other shares.", "zero_of_the_shifts": "The blank only adds HfO₂ to HfO₂, which should shift nothing, yet its vacuum step lies 0.21 ± 0.05 V from that of the stack with no layer, for an unknown cause. So the zero of these shifts is unsure by about that much, and those from the blank were mostly more negative than the measured ones.", "threshold_shift_of_all_cells_V": {"mean": -0.795, "standard_error": 0.072, "cells": 125, "mean_from_the_stack_with_no_layer": -0.567}, "r2SCAN": {"vacuum_step_hafnia_less_silica_eV": -0.88, "slab_gap_eV": 3.853, "highest_filled_state_shares": {"O": 0.92, "Si": 0.0, "Hf": 0.04, "Po": 0.04}, "lowest_empty_state_shares": {"O": 0.48, "Si": 0.01, "Hf": 0.11, "Po": 0.41}, "threshold_shift_V": -0.852, "largest_force_left_eV_per_angstrom": 0.458, "dopants": {"Po": {"effective_coordination_number": 4.09, "oxygen_bond_angstrom": 2.107, "share_of_its_oxygens_on_Si": 0.19, "share_of_its_oxygens_on_Hf": 0.75}}, "Si_O_Si_bridges": 46, "oxygens_on_one_Si": 4, "O_O_bonds": 0}, "structure_from_the_learned_potentials": {"cell_angstrom": [10.5, 10.5, 28.0], "elements": "O O O O Si O O Si Si Si O O Si O O O O Si Si O O O O O Si Si O Si O O O O O Si Si Si O Si Si Si Si O O O O O O Si O O O O O O O O O O Si Si Si O O Si O O Si O O O Si O O O O O Hf O O Hf O O O O Hf O O O O O O O Hf O Hf O Hf O O Hf O O Hf Hf Hf Hf O Hf Hf O O Hf O O Hf O O O O O O Hf Hf O Hf O O O O O Hf Hf Hf O O Hf O Hf O O Hf O O O O Po Po O Po O O O Po O O O", "tags": "101101000001100010010001011001010111111110001101100101011110111010010001211112222122122111112211122211121112211212122121211121121212222212211222111111111111", "positions_angstrom": [[1.828, 6.291, 10.585], [8.428, 9.501, 7.376], [1.315, 2.554, 9.52], [0.719, 3.592, 11.923], [6.46, 1.243, 5.899], [3.654, 0.58, 15.334], [7.334, 5.438, 5.616], [0.918, 10.482, 6.413], [5.293, 10.36, 8.144], [8.407, 6.592, 6.075], [3.147, 2.494, 5.982], [8.786, 4.731, 12.315], [7.365, 8.364, 11.194], [2.041, 4.934, 5.952], [6.105, 4.55, 7.866], [6.341, 0.931, 7.492], [5.033, 10.221, 9.709], [0.314, 2.493, 8.226], [7.405, 8.448, 8.071], [1.596, 9.684, 10.388], [0.814, 1.424, 7.136], [8.409, 8.034, 5.244], [5.873, 8.886, 7.683], [5.144, 5.169, 10.1], [0.693, 5.272, 6.82], [5.029, 10.203, 11.319], [5.252, 1.234, 11.768], [3.574, 0.929, 6.028], [9.287, 2.164, 8.619], [5.247, 2.671, 9.555], [3.861, 0.274, 7.503], [3.67, 9.646, 11.899], [2.281, 0.068, 5.515], [0.446, 9.373, 9.267], [2.676, 5.524, 11.728], [9.8, 4.017, 11.281], [6.126, 5.215, 12.816], [0.578, 6.344, 9.576], [8.927, 1.334, 9.933], [7.346, 4.156, 12.838], [2.154, 10.229, 11.83], [7.872, 6.982, 7.567], [10.147, 10.115, 5.465], [5.003, 0.852, 5.229], [6.273, 9.354, 11.884], [10.434, 7.847, 9.563], [0.218, 3.897, 7.485], [6.174, 2.084, 10.75], [8.622, 8.492, 12.23], [9.927, 5.966, 6.049], [1.153, 6.205, 8.048], [6.643, 6.946, 11.12], [7.592, 0.254, 5.239], [1.584, 9.791, 13.279], [3.555, 4.084, 7.993], [7.342, 1.1, 10.141], [4.028, 6.409, 11.952], [6.869, 3.17, 11.665], [1.85, 2.817, 11.046], [6.264, 4.364, 6.234], [5.483, 5.916, 11.492], [9.798, 10.465, 9.765], [10.062, 5.121, 10.068], [4.898, 4.13, 8.906], [9.295, 2.475, 11.03], [6.743, 2.852, 5.784], [3.355, 4.049, 6.367], [3.016, 3.966, 11.168], [0.94, 9.397, 7.617], [4.732, 4.597, 5.679], [8.635, 9.6, 5.766], [7.656, 8.686, 9.652], [4.5, 9.546, 20.955], [3.161, 4.163, 19.084], [5.924, 7.766, 18.86], [0.617, 4.205, 18.643], [7.277, 2.752, 18.612], [7.269, 0.799, 22.715], [1.972, 9.544, 20.749], [0.729, 2.546, 22.337], [7.269, 7.802, 22.727], [8.333, 6.22, 16.973], [7.269, 4.295, 22.721], [4.826, 4.3, 22.764], [2.201, 9.639, 15.225], [4.826, 7.794, 22.766], [4.505, 2.548, 20.95], [5.588, 9.754, 17.395], [8.526, 9.524, 17.058], [9.464, 7.738, 15.016], [5.468, 6.099, 17.119], [3.082, 5.944, 17.312], [5.974, 2.546, 22.344], [9.748, 9.545, 20.958], [4.548, 4.286, 17.5], [2.922, 2.546, 16.988], [4.226, 0.745, 17.305], [4.827, 0.798, 22.766], [7.22, 6.055, 20.766], [5.973, 9.546, 22.347], [1.041, 1.118, 15.546], [3.117, 7.803, 19.11], [9.85, 0.583, 16.533], [0.724, 6.046, 22.34], [1.685, 2.6, 18.702], [1.606, 9.551, 18.672], [1.926, 5.49, 13.129], [3.386, 7.796, 21.235], [5.969, 6.047, 22.347], [8.442, 7.78, 19.03], [0.608, 9.298, 16.61], [8.633, 7.798, 21.248], [0.545, 7.834, 18.83], [7.219, 9.548, 20.762], [7.022, 5.957, 18.569], [4.503, 6.048, 20.947], [10.082, 4.3, 22.768], [5.818, 4.364, 19.078], [2.022, 7.799, 22.713], [0.542, 0.842, 18.365], [9.749, 6.05, 20.954], [1.569, 5.973, 18.64], [7.198, 9.416, 18.635], [3.135, 0.832, 19.096], [3.389, 4.297, 21.232], [5.462, 2.23, 17.728], [6.981, 4.077, 16.944], [1.976, 2.549, 20.749], [8.392, 4.346, 19.175], [2.023, 4.293, 22.706], [4.356, 7.784, 17.506], [3.391, 0.796, 21.232], [8.637, 4.298, 21.247], [10.082, 0.798, 22.766], [9.752, 2.55, 20.954], [0.728, 9.544, 22.339], [1.05, 3.999, 15.428], [8.64, 0.798, 21.244], [2.022, 0.794, 22.703], [7.954, 0.811, 19.085], [9.696, 7.71, 17.195], [1.973, 6.053, 20.753], [10.08, 7.794, 22.771], [7.225, 2.552, 20.76], [2.204, 1.387, 11.72], [2.432, 2.598, 14.91], [8.149, 8.971, 14.247], [3.004, 9.553, 17.282], [8.702, 4.241, 15.96], [9.145, 0.154, 14.62], [7.556, 3.559, 14.316], [8.853, 2.331, 16.952], [2.192, 5.878, 15.209], [3.321, 7.97, 15.45], [3.741, 4.37, 15.336], [0.575, 6.291, 16.836]]}, "structure_after_r2SCAN": {"cell_angstrom": [10.5, 10.5, 28.0], "elements": "O O O O Si O O Si Si Si O O Si O O O O Si Si O O O O O Si Si O Si O O O O O Si Si Si O Si Si Si Si O O O O O O Si O O O O O O O O O O Si Si Si O O Si O O Si O O O Si O O O O O Hf O O Hf O O O O Hf O O O O O O O Hf O Hf O Hf O O Hf O O Hf Hf Hf Hf O Hf Hf O O Hf O O Hf O O O O O O Hf Hf O Hf O O O O O Hf Hf Hf O O Hf O Hf O O Hf O O O O Po Po O Po O O O Po O O O", "tags": "101101000001100010010001011001010111111110001101100101011110111010010001211112222122122111112211122211121112211212122121211121121212222212211222111111111111", "positions_angstrom": [[1.998, 6.365, 10.452], [8.428, 9.501, 7.376], [1.29, 2.556, 9.538], [0.676, 3.386, 12.057], [6.46, 1.243, 5.899], [2.836, 0.254, 15.111], [7.334, 5.438, 5.616], [0.918, 10.482, 6.413], [5.293, 10.36, 8.144], [8.407, 6.592, 6.075], [3.147, 2.494, 5.982], [8.845, 4.753, 12.325], [7.165, 8.386, 11.1], [2.041, 4.934, 5.952], [6.105, 4.55, 7.866], [6.341, 0.931, 7.492], [5.018, 10.233, 9.712], [0.314, 2.493, 8.226], [7.405, 8.448, 8.071], [1.678, 9.683, 10.232], [0.814, 1.424, 7.136], [8.409, 8.034, 5.244], [5.873, 8.886, 7.683], [4.979, 5.137, 10.134], [0.693, 5.272, 6.82], [4.978, 10.289, 11.322], [5.188, 1.33, 11.739], [3.574, 0.929, 6.028], [9.287, 2.164, 8.619], [5.258, 2.673, 9.519], [3.861, 0.274, 7.503], [3.642, 9.671, 11.925], [2.281, 0.068, 5.515], [0.434, 9.365, 9.237], [2.55, 5.538, 11.736], [9.848, 3.992, 11.334], [6.33, 5.527, 12.668], [0.646, 6.364, 9.583], [8.919, 1.341, 9.936], [7.357, 4.276, 12.779], [2.103, 10.17, 11.721], [7.872, 6.982, 7.567], [10.147, 10.115, 5.465], [5.003, 0.852, 5.229], [6.289, 9.53, 11.891], [10.439, 7.841, 9.583], [0.218, 3.897, 7.485], [6.17, 2.145, 10.748], [8.305, 8.074, 12.216], [9.927, 5.966, 6.049], [1.153, 6.205, 8.048], [6.063, 7.251, 10.79], [7.592, 0.254, 5.239], [1.245, 9.652, 12.978], [3.555, 4.084, 7.993], [7.332, 1.135, 10.168], [3.928, 6.256, 12.191], [6.795, 3.316, 11.614], [1.82, 2.763, 11.068], [6.264, 4.364, 6.234], [5.332, 5.987, 11.452], [9.811, 10.473, 9.787], [10.228, 5.094, 10.154], [4.898, 4.13, 8.906], [9.244, 2.506, 11.017], [6.743, 2.852, 5.784], [3.355, 4.049, 6.367], [2.897, 3.968, 11.244], [0.94, 9.397, 7.617], [4.732, 4.597, 5.679], [8.635, 9.6, 5.766], [7.702, 8.72, 9.634], [3.58, 9.226, 20.719], [2.213, 3.878, 18.838], [5.025, 7.431, 18.614], [-0.32, 3.779, 18.35], [6.367, 2.42, 18.335], [6.348, 0.48, 22.479], [1.051, 9.225, 20.513], [-0.192, 2.227, 22.101], [6.348, 7.483, 22.49], [7.359, 6.061, 16.693], [6.348, 3.976, 22.485], [3.905, 3.981, 22.527], [1.365, 9.385, 14.996], [3.905, 7.475, 22.53], [3.584, 2.229, 20.714], [4.71, 9.433, 17.163], [7.632, 9.174, 16.809], [8.959, 7.37, 14.877], [4.529, 5.762, 16.867], [2.12, 5.694, 17.09], [5.053, 2.227, 22.108], [8.827, 9.226, 20.722], [3.608, 3.977, 17.265], [2.0, 2.232, 16.755], [3.368, 0.434, 17.045], [3.906, 0.479, 22.53], [6.3, 5.736, 20.53], [5.052, 9.226, 22.111], [0.191, 0.717, 15.29], [2.262, 7.56, 18.886], [8.963, 0.23, 16.325], [-0.197, 5.727, 22.104], [0.785, 2.204, 18.477], [0.774, 9.19, 18.429], [1.477, 5.698, 12.913], [2.465, 7.477, 20.999], [5.048, 5.728, 22.111], [7.554, 7.481, 18.833], [-0.245, 8.97, 16.493], [7.712, 7.479, 21.012], [-0.299, 7.475, 18.661], [6.298, 9.228, 20.526], [6.1, 5.628, 18.305], [3.582, 5.729, 20.711], [9.161, 3.981, 22.532], [4.884, 4.04, 18.816], [1.102, 7.48, 22.477], [-0.325, 0.501, 18.145], [8.828, 5.731, 20.718], [0.642, 5.551, 18.439], [6.312, 9.093, 18.402], [2.263, 0.498, 18.837], [2.468, 3.978, 20.996], [4.58, 1.959, 17.379], [6.212, 3.806, 16.728], [1.055, 2.23, 20.513], [7.502, 4.044, 18.899], [1.102, 3.974, 22.47], [3.479, 7.48, 17.295], [2.47, 0.477, 20.996], [7.716, 3.979, 21.011], [9.162, 0.479, 22.53], [8.831, 2.231, 20.718], [-0.193, 9.225, 22.103], [0.015, 3.603, 15.089], [7.719, 0.478, 21.008], [1.102, 0.475, 22.467], [7.013, 0.475, 18.847], [8.86, 7.409, 17.069], [1.052, 5.734, 20.517], [9.159, 7.475, 22.534], [6.304, 2.233, 20.524], [2.198, 1.325, 11.689], [1.457, 2.321, 14.7], [7.538, 8.448, 14.104], [2.164, 9.214, 16.992], [8.142, 4.028, 16.136], [8.352, -0.282, 14.415], [7.404, 3.65, 14.242], [7.98, 1.926, 16.79], [1.271, 5.665, 14.997], [2.325, 7.551, 15.152], [2.748, 4.129, 15.112], [-0.449, 5.822, 16.733]]}, "run_times": ["melt and quench of 2 cells with the learned potential PET-MAD, 64 runs (156 atoms): 1,996 to 5,693 s each on 4 vCPUs (AMD EPYC, Intel Xeon).", "r²SCAN relaxation, 128 runs (156 atoms): 351 to 2,498 s each on 16 vCPUs (AMD EPYC, Intel Xeon).", "HSE06 single point, 4 runs (156 atoms): 860 to 1,402 s each on 16 vCPUs (AMD EPYC, Intel Xeon)."]}